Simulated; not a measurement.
{"formula": "ZnGeAsP", "space_group": "Cc", "property": "point defect", "of": {"defect": "Ge vacancy"}, "method": {"name": "r²SCAN supercell at one k-point, searched from several starting structures in PBEsol, corrected for its size, and set against HSE06's band edges", "program": "VASP 6.6.1, with our DFT code for the band edges and the permittivity, and pydefect 0.10.1 for the correction"}, "notes": ["Charges from +2 to −4 were calculated, in a supercell of 48 atoms whose images lie 10.3 Å apart. There, at one mean-value k-point, away from Γ, VASP relaxed 50 defect structures with PBEsol, and then, with r²SCAN, the best at each charge that the defect held. A relaxation stops, often at its first step in the second functional, once it is predicted to gain under 4 meV more in the first or 8 meV in the second, and that gain is counted. One that runs out of steps may have up to 50 meV left. The size correction (after Kumagai and Oba) uses a static permittivity of 13.3 to 13.7 by axis.", "The remaining notes are on the crystal's structure and ground state.", "The gap in r²SCAN is typically 20 to 30% too narrow, by our tests."], "caution": "Some of these results are doubtful; see the notes after them.", "structure": {"cell": {"a": 7.87, "b": 7.863, "c": 6.72, "beta": 125.5}, "sites": [["Zn", "4a", 0, 0.1345, 0], ["Ge", "4a", 0.0136, 0.3798, 0.5001], ["As", "4a", 0.1341, 0.1245, 0.7501], ["P", "4a", 0.1317, 0.3781, 0.2505]], "relaxed_in": "r²SCAN", "starting_structure": "a calculated one from the Open Quantum Materials Database"}, "values": {"host_band_gap_eV": 1.61, "stable_charges": [0, -2, -3, -4], "transition_levels": [{"charges": "0/-2", "above_valence_band_eV": 1.31, "below_conduction_band_eV": 0.3}, {"charges": "-2/-3", "above_valence_band_eV": 1.38, "below_conduction_band_eV": 0.23}, {"charges": "-3/-4", "above_valence_band_eV": 1.38, "below_conduction_band_eV": 0.23}], "formation_energy_with_fermi_level_at_valence_band_top_eV": {"0": 1.66, "-1": 3.11, "-2": 4.28, "-3": 5.66, "-4": 7.03}, "formation_energy_with_fermi_level_in_mid_gap_eV": 1.66, "growth_for_these_energies": {"favours_the_defect": "most", "chemical_potentials_from_elements_at_0_K_eV": {"Ge": -0.17}, "in_equilibrium_with": ["solid ZnGeP₂ from the Materials Project", "solid ZnP₂ from the Materials Project"]}, "opposite_growth": {"chemical_potentials_from_elements_at_0_K_eV": {"Ge": 0.0}, "in_equilibrium_with": ["elemental Ge"], "adds_to_formation_energy_eV": 0.17}, "unpaired_electrons": {"0": 0, "-2": 0, "-3": 1, "-4": 0}, "capture_of_a_carrier": {"charge_before": -2, "captures": "hole", "zero_phonon_line_eV": 1.17, "relaxation_energy_eV": 0.4, "mean_phonon_energy_meV": null, "huang_rhys_factor": null, "classical_barrier_to_nonradiative_capture_eV": null, "emission_peak_if_radiative_eV": 0.77, "emission_width_at_300_K_eV": 0.35}}, "ground_state": {"method": "r²SCAN", "program": "our DFT code", "energy_above_hull_meV_per_atom": 3, "magnetic_order": "none"}, "notes_on_the_results": {"notes": ["Aligned by the mean electrostatic potential, HSE06's valence-band top lies 0.23 eV below r²SCAN's, and its conduction-band bottom 0.21 eV above r²SCAN's, whose gap is 1.17 eV with the supercell's settings. Unless it is said below, a deep level stays put while those edges move, so its depth changes by that edge's shift.", "The level (0/−2) takes more than one electron at once (negative U), and there the charge −1 lies 0.14 eV higher. No positive state was found to be stable in the gap (though the crossing (+2/0) lies only 0.24 eV inside the valence band).", "At a charge of −4, its 2 nearest P (at first 2.34 Å away) move about 0.2 Å inwards, and its 2 nearest As (at first 2.43 Å away) move about 0.35 Å inwards. At a charge of −3, with one unpaired electron and 46% of the atoms' spin on one As and one P, its 2 nearest P (at first 2.34 Å away) move about 0.15 Å inwards, and its 2 nearest As (at first 2.43 Å away) move about 0.3 Å inwards. At a charge of −2, one As atom nearby moves 1.6 Å towards the site, and then has 1 P at 2.38 Å, 1 Zn at 2.54 Å and 1 As at 2.54 Å. At a charge of 0, one As atom nearby moves 2.2 Å, into the empty site, and then has 2 P at 2.39 Å and 1 As at 2.49 Å.", "At a charge of +2 it or the atoms near it can rearrange, but the best such structure that was found misses being stable by 0.48 eV where it comes nearest: one P atom nearby moves 2.3 Å, into the empty site, and then has 1 P at 2.21 Å and 2 As at 2.35 Å.", "These energies put the crystal 3 meV per atom above its competing phases of other formulas, which is within the functional's error, so it is taken as level with them, which narrows the chemical potentials' range or fixes them.", "At a charge of −2 the defect can capture a hole from the valence-band top, which frees 1.17 eV. The atoms then rearrange, by 23.8 amu^½ Å in mass-weighted distance, and give 0.40 eV to phonons, so the emission peaks at 0.77 eV. Of that relaxation, 0.10 eV is the correction for the cell's size, mostly for the ions' polarisation beyond it. The motion and its forces are only those within the cell. An atom moves by 1.5 Å or more, so that distance is too long if a like site lies nearer. By the forces that set off that motion, the phonons' mean energy is 19 meV, and so the Huang–Rhys factor is 21. That makes the band 0.20 eV wide at half its height in the cold, and 0.35 eV at 300 K. The two states' parabolas cross 0.37 eV up, which is the classical barrier to capture without light. Any error in HSE06's gap passes into these energies. This capture is at the level (−1/−2), 1.17 eV above the valence-band top and 0.44 eV below the conduction-band bottom. That isn't among the levels above, since the state at a charge of −1 misses being stable by 0.14 eV where it comes nearest. In that state, with one unpaired electron and 41% of the atoms' spin on one Zn, one P and two Ge, one As atom nearby moves 2.2 Å, into the empty site, and then has 2 P at 2.40 Å and 1 As at 2.50 Å. One pair of parabolas doesn't describe so long a move, so the phonons' energy, the Huang–Rhys factor and the barrier can't be trusted. In our tests in GaN, this method's emission peaks were 0.15 to 0.9 eV too low.", "At a charge of −2 or above, the vacancy's holes can bond the anions around it in many ways. So further starting structures brought those anions together, or moved one towards the empty site. The most promising new structures, if any, were also relaxed in r²SCAN, and count where it finds them clearly lower. A still lower one isn't ruled out. That near the conduction-band bottom, and at so high a charge, (0/−2), (−2/−3) and (−3/−4) may not lie in the gap at all, given the error of the correction for the cell's size.", "These numbers aren't settled, and are only for information. With the Fermi level at the valence-band top, the formation energy came out at 2.14 eV at a charge of +2.", "The size correction reaches 2.8 eV, so the energy at a charge of −3 and −4 is less sure. The charge −3 is stable by only 0.01 eV, which is within this method's error, so it may not be stable at all. At a charge of 0 it has in effect become As on Ge's site beside a vacancy of As. No barrier to that change was calculated, so a plain vacancy may persist, with other levels. Only the nearest neighbours are listed, so longer bonds may be left out."], "on_the_method": {"known_error": "This sort of defect wasn't checked systematically, but donors' levels deeper than 0.1 eV were 0.4 eV from measured ones on average, and anion vacancies' 0.6 eV; formation energies were 0.5 eV off for Schottky and Frenkel pairs, nearly all in halides, and a like calculation of neutral oxygen vacancies was 0.8 eV off."}}, "run_times": {"this_property": ["Our DFT code, r²SCAN single point (8 atoms, 60 k-points): 8 s on 4 vCPUs (AMD EPYC).", "Our DFT code, HSE06 single point with band energies (8 atoms, 100 k-points, bands at 3 k-points): 98 s on 16 vCPUs (AMD EPYC).", "Our DFT code, r²SCAN single point with band energies (8 atoms, 128 k-points, bands at 4 k-points): 13 s on 4 vCPUs (AMD EPYC).", "Our DFT code, r²SCAN DFPT Γ-point phonons, permittivity and Born charges with their ground state (8 atoms, 128 k-points, 432-point k-mesh for the density and further k-points of its own for the field's response): 1.7 min on 16 vCPUs (AMD EPYC).", "pydefect, finite-size charge corrections, 47 runs: 2 to 4 s each on 4 vCPUs, summing to 2.0 min.", "Its runs, timed or not, include those on the perfect crystal, and any on an element, but not those behind its hull of competing phases."]}}